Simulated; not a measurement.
{"formula": "KLiNbBr6", "space_group": "C2/c", "property": "electric field gradients and quadrupole couplings", "method": {"name": "r²SCAN+rVV10", "program": "dft", "known_error": "In our tests on 74 crystals, none a known magnet or with a U, 83 quadrupole couplings lay typically 10% from the measured ones, but small ones can be far off, and in four salts with nearly degenerate d orbitals Fe's Mössbauer splittings were mostly 1.6 to 3 times too large."}, "notes": ["The gradients are for atoms at rest. Vzz is the tensor's principal value of largest size. A coupling is the size of eQVzz/h, for the isotope's tabulated quadrupole moment Q (Stone, IAEA, INDC(NDS)-0833, 2021). A site's number counts its element's sites in the structure's order.", "The gradients are those of the magnetic state, whose order, uneven filling of the orbitals or slight distortion can give a site a gradient or an asymmetry that the structure's symmetry forbids. Where it makes a site's atoms differ, the largest is given. An NQR line leaves out the hyperfine field of that order, which would split it.", "The remaining notes are on the crystal's structure and ground state.", "Without a U, the gap in r²SCAN+rVV10 of a compound with moments on an open d shell can be several times too narrow.", "r²SCAN+rVV10 can choose the wrong magnetic order, or give one to a crystal that really has none."], "caution": "The crystal's structure or ground state is in some doubt; see the notes after the results.", "structure": {"cell": {"a": 6.913, "b": 11.857, "c": 13.739, "beta": 90.38}, "sites": [["K", "4a", 0, 0, 0], ["Li", "4e", 0, 0.3247, 0.25], ["Nb", "4e", 0, 0.6642, 0.25], ["Br", "8f", 0.1294, 0.4975, 0.8578], ["Br", "8f", 0.1755, 0.191, 0.8586], ["Br", "8f", 0.1984, 0.1819, 0.3607]], "relaxed_in": "r²SCAN+rVV10", "starting_structure": "a calculated one from the Alexandria database"}, "values": {"sites": {"K": {"Vzz_1e21_V_per_m2": -0.44, "asymmetry": 0.71, "isotope": "39K", "quadrupole_coupling_size_MHz": 0.641, "highest_NQR_line_MHz": 0.347}, "Li": {"Vzz_1e21_V_per_m2": 0.011, "asymmetry": 0.75, "isotope": "7Li", "quadrupole_coupling_size_MHz": 0.011, "highest_NQR_line_MHz": 0.006}, "Nb": {"Vzz_1e21_V_per_m2": 13.8, "asymmetry": 0.56, "isotope": "93Nb", "quadrupole_coupling_size_MHz": 107, "highest_NQR_line_MHz": 17.3}, "Br1": {"Vzz_1e21_V_per_m2": 18.6, "asymmetry": 0.26, "Vzz_axis": "towards a neighbouring Nb", "isotope": "79Br", "quadrupole_coupling_size_MHz": 139, "highest_NQR_line_MHz": 70.1}, "Br2": {"Vzz_1e21_V_per_m2": 17.4, "asymmetry": 0.3, "Vzz_axis": "towards a neighbouring Nb", "isotope": "79Br", "quadrupole_coupling_size_MHz": 130, "highest_NQR_line_MHz": 66.1}, "Br3": {"Vzz_1e21_V_per_m2": 19.4, "asymmetry": 0.5, "Vzz_axis": "towards a neighbouring Nb", "isotope": "79Br", "quadrupole_coupling_size_MHz": 145, "highest_NQR_line_MHz": 75.5}}}, "ground_state": {"method": "r²SCAN+rVV10", "program": "dft", "energy_above_hull_meV_per_atom": 47, "magnetic_order": "ferromagnetic", "kind_of_order_is_decided_in_this_method": false}, "notes_on_the_results": {"notes": ["By Löwdin's projections, Br1's p orbital along the axis of Vzz holds 1.70 electrons, and the two across it 1.87 each on average; Br2's p orbital along the axis of Vzz holds 1.70 electrons, and the two across it 1.87 each on average; Br3's p orbital along the axis of Vzz holds 1.70 electrons, and the two across it 1.89 each on average. These counts move charge from anions to cations, so they compare only between sites with like neighbours, and to about 0.03 electron. In our tests an imbalance of under 0.2 electron followed the gradient poorly.", "The remaining notes are on the crystal's structure and ground state.", "The crystal's relaxation began in space group P-31c with 18 atoms in the primitive cell, and didn't keep that symmetry.", "The magnetic order is undecided, since the lowest states are too close to rank with confidence."]}, "run_times": {"this_property": ["r²SCAN+rVV10 single point with electric field gradients (36 atoms, 48 k-points, spin-polarised): 5.0 min on 16 vCPUs (Intel Xeon).", "r²SCAN+rVV10 single point (36 atoms, 48 k-points, spin-polarised): 3.2 min on 16 vCPUs (Intel Xeon).", "Together these used 2.2 vCPU-hours."]}}